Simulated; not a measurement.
{"formula": "La4NiAg3", "space_group": "P4/mmm", "property": "relaxed structure and formation energy", "method": {"name": "r²SCAN", "program": "dft", "known_error": "On alloys and other crystals with few anions or none in our tests, it missed measured formation enthalpies by 0.05 eV per atom and volumes by 1.5% on average. Its competing phases and elements may have used any of our builds. Put on one zero, their energies agreed within 0.13 meV per atom in nine of ten, but about one magnetic run in fifty ended in another state."}, "notes": ["A learned potential took the relaxation's first steps, and DFT finished it. No distortion of lower symmetry was looked for, except any that an order of spins or orbitals brings, so the crystal may be unstable against one.", "The hull is built from a list of measured and predicted phases of these elements, in the same method. Most of those were relaxed by a learned potential and then loosely by DFT, which in a few left the potential's cell as it was.", "In our tests the cohesive energies of 22 transition metals missed by 0.4 eV per atom on average, and a compound carries its elements' errors in proportion.", "The states at the Fermi level are averaged over about 0.1 eV.", "A label such as La1 counts that element's sites, in the structure's order.", "The formation energy is relative to double hcp La, ferromagnetic fcc Ni and fcc Ag.", "Our list of phases has no other structure of this formula, so none was compared."], "structure": {"cell": {"a": 3.699, "c": 15.302}, "sites": [["La", "2g", 0, 0, 0.1075], ["La", "2g", 0, 0, 0.3701], ["Ni", "1c", 0.5, 0.5, 0], ["Ag", "1d", 0.5, 0.5, 0.5], ["Ag", "2h", 0.5, 0.5, 0.242]], "relaxed_in": "r²SCAN", "before_relaxation": {"source": "a calculated one from the Alexandria database", "space_group": "P4/mmm", "cell": {"a": 3.725, "c": 15.302}, "sites": [["La", "2g", 0, 0, 0.1074], ["La", "2g", 0, 0, 0.37], ["Ni", "1c", 0.5, 0.5, 0], ["Ag", "1d", 0.5, 0.5, 0.5], ["Ag", "2h", 0.5, 0.5, 0.2417]]}}, "values": {"formation_energy_eV_per_atom": -0.232, "energy_above_hull_meV_per_atom": 38, "cohesive_energy_eV_per_atom": 3.86, "band_gap_eV": 0.0, "states_at_fermi_level_per_eV_per_atom": 0.92, "unenhanced_sommerfeld_coefficient_mJ_per_K2_per_mol_of_atoms": 2.17, "density_g_per_cm3": 7.44, "volume_Å3_per_atom": 26.18, "magnetic_order": "none", "dimensions_of_bonding": 3, "is_polar": false, "nearest_neighbours_Å": {"La–Ni": 3.09, "La–Ag": 3.27}, "neighbours": {"La1": "4 Ni at 3.09 Å, 6 La (1 at 3.29, 4 at 3.70 and 1 at 4.02 Å) and 4 Ag at 3.33 Å", "La2": "8 Ag (4 at 3.27 and 4 at 3.29 Å) and 6 La (4 at 3.70, 1 at 3.98 and 1 at 4.02 Å)", "Ni": "8 La at 3.09 Å [cube]", "Ag1": "8 La at 3.29 Å and 4 Ag at 3.70 Å", "Ag2": "8 La (4 at 3.27 and 4 at 3.33 Å), 4 Ag at 3.70 Å and 1 Ni at 3.70 Å"}, "shortest_distances_of_other_pairs_Å": {"Ni–Ni": 3.7}, "lowest_mixture_of_other_formulas": [{"formula": "LaAg", "space_group": "Pnma", "share_of_atoms": 0.5, "formation_energy_eV_per_atom": -0.268, "structure_is_by_analogy": true}, {"formula": "La4Ni2Ag3", "space_group": "P2/m", "share_of_atoms": 0.352, "formation_energy_eV_per_atom": -0.289, "structure_is_by_analogy": true}, {"formula": "La12Ni6Ag", "space_group": "Im-3", "share_of_atoms": 0.148, "formation_energy_eV_per_atom": -0.23, "structure_is_from": "Alexandria"}], "energy_above_that_mixture_meV_per_atom": 38}, "notes_on_the_results": {"notes": ["No lower state came from starting with parallel or opposed spins."]}, "run_times": {"relaxation_and_ground_state": ["The learned potential PET-OMat, first guess at the structure, which DFT may not use (8 atoms): 10 s on 4 vCPUs (AMD EPYC).", "r²SCAN single point, 12 runs: from 9 s (8 atoms, 196 k-points, light settings) to 60 s (16 atoms, 98 k-points, spin-polarised, light settings) on 4 vCPUs (AMD EPYC), summing to 5.3 min.", "r²SCAN single point (16 atoms, 128 k-points, spin-polarised, light settings): 20 s on 16 vCPUs (AMD EPYC).", "r²SCAN relaxation (8 atoms, 196 k-points, 4 steps): 24 s on 4 vCPUs (AMD EPYC).", "r²SCAN single point with band energies (8 atoms, 256 k-points, bands at 123 k-points): 9 s on 16 vCPUs (AMD EPYC).", "Together these used 31 vCPU-minutes."]}}